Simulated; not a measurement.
{"formula": "Y4C3", "space_group": "I-43d", "property": "effective masses", "method": {"name": "r²SCAN without spin–orbit coupling or phonons, as the bare bands' conductivity masses, averaged over each edge's carriers at 300 K", "program": "The DFT code and BoltzTraP2 26.3.1", "known_error": "In our tests against HSE06 with spin–orbit coupling, r²SCAN's mean masses were 8% off for the electrons of 12 semiconductors and 13% off for the holes of nine, which were mostly too light."}, "notes": ["The distance to the next band is the least at one k-point, among the states within 0.1 eV of the edge.", "The remaining notes are on the crystal's structure and ground state.", "In an intermetallic compound, boride, carbide or silicide of a transition metal, the gap in r²SCAN can be too wide as well as too narrow."], "values": {"electron_mass_mₑ": 0.35, "electron_density_of_states_mass_mₑ": 0.74, "effective_density_of_conduction_states_at_300_K_per_cm3": 1.6e+19, "conduction_bottom_at": "Γ", "distance_to_the_next_conduction_band_eV": 0.0, "hole_mass_mₑ": 0.27, "hole_density_of_states_mass_mₑ": 0.65, "effective_density_of_valence_states_at_300_K_per_cm3": 1.3e+19, "valence_top_at": "Γ", "distance_to_the_next_valence_band_eV": 0.0}, "structure": {"cell": {"a": 7.879}, "sites": [["Y", "16c", 0.0447, 0.0447, 0.0447], ["C", "12a", 0.375, 0, 0.25]], "relaxed_in": "r²SCAN", "starting_structure": "a calculated one from the Alexandria database"}, "ground_state": {"method": "r²SCAN", "program": "dft", "energy_above_hull_meV_per_atom": 52, "magnetic_order": "none"}, "notes_on_the_results": {"notes": ["Two bands meet at the conduction bottom.", "Three bands meet at the valence top."]}, "run_times": {"this_property": ["r²SCAN single point with band energies, 4 runs (14 atoms, 5×5×5 k-mesh): from 7 s (bands at 16 k-points) to 20 s (bands at 56 k-points) on 4 vCPUs (AMD EPYC), summing to 55 s.", "r²SCAN single point with band energies, 3 runs (14 atoms, 5×5×5 k-mesh): from 12 s (bands at 88 k-points) to 42 s (bands at 320 k-points) on 16 vCPUs, summing to 94 s.", "BoltzTraP2, band interpolation and Boltzmann transport (14 atoms, 5 bands, 177 irreducible k-points): 7 s on 4 vCPUs (Intel Xeon).", "Together these used 29 vCPU-minutes."]}}